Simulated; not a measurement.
{"formula": "La2MgCoBi", "space_group": "P4/mmm", "property": "relaxed structure and formation energy", "method": {"name": "r²SCAN+rVV10", "program": "our DFT code"}, "notes": ["A learned potential took the relaxation's first steps, and DFT finished it. No distortion of lower symmetry was looked for, except any that an order of spins or orbitals brings, so the crystal may be unstable against one.", "The values with spin–orbit coupling rest on a further run, with no atom moved. All the others leave it out. In our tests on six compounds, our DFT code and VASP differed by 0.01 eV per atom on average in the coupling's effect on the formation energy.", "The hull is built from a list of measured and predicted phases of these elements, in the same method. Most of those were relaxed by a learned potential and then loosely by DFT, which in a few left the potential's cell as it was.", "In our tests the cohesive energies of 22 transition metals missed by 0.4 eV per atom on average, and a compound carries its elements' errors in proportion.", "Without spin–orbit coupling, which lowers free atoms of Tl, Pb, Bi and Po, the cohesive energy is too high.", "The states at the Fermi level are averaged over about 0.1 eV.", "Our list of phases has no other structure of this formula, so none was compared.", "r²SCAN puts the magnetic metals Cr, Fe and Co too low in energy beside many of their compounds, so one that has been made can seem unstable, most of all where that element is among its competing phases. In our tests, the formation energies of CoSb, Co₂P, Zr₂Co, HfCo₂, FeGe, FeSi and Cr₃Si lay about 0.1 to 0.2 eV per atom above measured ones, but those of Pt's alloys with Cr or Fe (CrPt₃, FePt, FePt₃ and Fe₃Pt) lay about as far below."], "values": {"formation_energy_eV_per_atom": -0.481, "energy_above_hull_meV_per_atom": 104, "cohesive_energy_eV_per_atom": 4.04, "band_gap_eV": 0.0, "states_at_fermi_level_per_eV_per_atom": 0.44, "unenhanced_sommerfeld_coefficient_mJ_per_K2_per_mol_of_atoms": 1.04, "density_g_per_cm3": 7.11, "volume_Å3_per_atom": 26.64, "magnetic_order": "none", "formation_energy_with_spin_orbit_eV_per_atom": -0.469, "band_gap_with_spin_orbit_eV": 0.0, "states_at_fermi_level_with_spin_orbit_per_eV_per_atom": 0.46, "dimensions_of_bonding": 3, "is_polar": false, "nearest_neighbours_Å": {"Mg–Co": 2.5, "La–Co": 2.58, "La–Bi": 3.59}, "neighbours": {"La": "2 Co at 2.58 Å (180° apart), 4 Mg at 3.59 Å, 4 Bi at 3.59 Å and 4 La at 3.65 Å", "Mg": "2 Co at 2.50 Å (180° apart), 8 La at 3.59 Å and 4 Bi at 3.65 Å", "Co": "2 Mg at 2.50 Å and 4 La at 2.58 Å", "Bi": "8 La at 3.59 Å and 4 Mg at 3.65 Å [cuboctahedron]"}, "lowest_mixture_of_other_formulas": [{"formula": "La2Bi", "space_group": "I4/mmm", "share_of_atoms": 0.4, "formation_energy_eV_per_atom": -0.93, "structure_is_from": "the Materials Project"}, {"formula": "LaMg3", "space_group": "Fm-3m", "share_of_atoms": 0.267, "formation_energy_eV_per_atom": -0.147, "structure_is_from": "the Materials Project"}, {"formula": "Co", "share_of_atoms": 0.2}, {"formula": "LaBi", "space_group": "Fm-3m", "share_of_atoms": 0.133, "formation_energy_eV_per_atom": -1.305, "structure_is_from": "the Materials Project"}], "energy_above_that_mixture_meV_per_atom": 104}, "structure": {"cell": {"a": 5.16, "c": 5.003}, "sites": [["La", "2e", 0, 0.5, 0.5], ["Mg", "1a", 0, 0, 0], ["Co", "1b", 0, 0, 0.5], ["Bi", "1c", 0.5, 0.5, 0]], "relaxed_in": "r²SCAN+rVV10", "before_relaxation": {"source": "a calculated one from the Alexandria database", "space_group": "P4/mmm", "cell": {"a": 5.236, "c": 5.019}, "sites": [["La", "2e", 0, 0.5, 0.5], ["Mg", "1a", 0, 0, 0], ["Co", "1b", 0, 0, 0.5], ["Bi", "1c", 0.5, 0.5, 0]]}}, "notes_on_the_results": {"notes": ["The formation energy is relative to double hcp La, hcp Mg, ferromagnetic fcc Co (lower in r²SCAN+rVV10 than its usual form) and rhombohedral Bi.", "No lower state came from starting with parallel or opposed spins."], "on_the_method": {"known_error": "On compounds with a large volume per atom in our tests, it missed measured formation enthalpies by 0.06 eV per atom and volumes by 1.7% on average. Its competing phases and elements may have used any of our builds. Put on one zero, their energies agreed within 0.13 meV per atom in nine of ten, but about one magnetic run in fifty ended in another state."}}, "run_times": {"relaxation_and_ground_state": ["The learned potential PET-OMat, first guess at the structure, which DFT may not use (5 atoms): 10 s on 4 vCPUs (AMD EPYC).", "Our DFT code, r²SCAN+rVV10 single point, 10 runs: from 6 s (5 atoms, 250 k-points, light settings) to 15 s (10 atoms, 128 k-points, spin-polarised, light settings) on 4 vCPUs (AMD EPYC), summing to 95 s.", "Our DFT code, r²SCAN+rVV10 single point, 2 runs (10 atoms, spin-polarised, light settings): 8 s (5×5×5 k-mesh) and 14 s (128 k-points) on 16 vCPUs (AMD EPYC).", "Our DFT code, r²SCAN+rVV10 relaxation (5 atoms, 250 k-points, 5 steps): 11 s on 4 vCPUs (AMD EPYC).", "Our DFT code, r²SCAN+rVV10 single point with band energies (5 atoms, 320 k-points, bands at 168 k-points): 9 s on 4 vCPUs (AMD EPYC).", "Our DFT code, r²SCAN+rVV10 single point with density of states (5 atoms, 128 k-points, 1,024-point k-mesh for the density of states): 13 s on 4 vCPUs (AMD EPYC).", "Our DFT code, r²SCAN+rVV10+SOC single point with density of states (5 atoms, 128 k-points, 1,024-point k-mesh for the density of states): 14 s on 16 vCPUs (AMD EPYC).", "Together these used 19 vCPU-minutes."]}}